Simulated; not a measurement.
{"material": "amorphous Mg₀.₆Ti₀.₄O₁.₄ on Si", "family": "amorphous insulators on silicon, germanium and other cubic channels", "design": {"channel": "Si", "host": "Mg", "guest": "Ti", "share": 0.4, "nitrogen": 0}, "what": "one cell of amorphous Mg₀.₆Ti₀.₄O₁.₄", "formula": "Mg30Ti20O70", "method": "Quenched from the melt with the learned potential PET-MAD, which also gave the vibrations, and relaxed with its cell in r²SCAN (our DFT code). The gap with vibrations is from one snapshot, so its difference from the gap at rest is noisy. A gap is at Γ. It passes over one filled level for every 20 anions, and up to as many empty ones that are spread over fewer than ten atoms. The optical permittivity is from r²SCAN in VASP.", "check_against_measurements": {"summary": "This method failed its check, against internal photoemission from one group on 12 channels and photoemission from seven groups on silicon. Between channels, a change in the insulator's conduction edge over the channel's valence edge was 0.68 eV off (root mean square), where 0.5 was allowed and predicting no change gives 0.70. A change of insulator was 0.69 eV off for electrons, against 0.64, and 0.87 for holes, against 0.92. Without silica, both were about twice as far off as predicting no change. Against internal photoemission, the conduction edges of insulators other than silica lay 0.5 eV too low on silicon, on average, and 0.5 eV too high on germanium. Barriers for holes were 0.7 eV too high on average, and Al₂O₃'s and HfO₂'s on silicon 0.9 to 2.3 eV too high. Nine of the alloy channels weren't compared, SiGe among them. The channel's gap, which the barrier for electrons subtracts, is unchecked, as are the density, the permittivity and the bonds.", "properties": {}}, "caveats": ["By our own rule, a cell is partly crystallised if its cations' strongest Bragg peak is over half a perfect crystal's. Glassy ones have 0.15 to 0.4 of it, and some lie between.", "The hybrid's gaps of these glasses can miss those of real films by about 2 eV either way. Silica's is 9.9 eV against a measured 8.9 (Afanas'ev and Stesmans, 2000)."], "quench_ps": 14.4, "partly_crystallised": false, "density_g_cm3": 3.235, "optical_permittivity_zz": 3.64, "gap_ev": {"r2scan": 3.831, "hse06": 5.128, "dielectric_dependent_pbe0": 6.156, "dielectric_dependent_pbe0_with_vibrations": 5.844}, "cations": {"Mg": {"anions_around": 4.9, "median_bond_angstrom": 2.045}, "Ti": {"anions_around": 5.0, "median_bond_angstrom": 1.888}}, "largest_force_left_ev_angstrom": 0.029, "structure_from_learned_potential": {"lattice_angstrom": [[11.283, 0.0, 0.0], [0.0, 11.283, 0.0], [0.0, 0.0, 11.283]], "sites_fractional": [["Ti", 0.7875, 0.1297, 0.1068], ["Mg", 0.0363, 0.1438, 0.237], ["Ti", 0.8898, 0.5058, 0.0323], ["Mg", 0.5083, 0.2556, 0.7811], ["Ti", 0.667, 0.7823, 0.4844], ["O", 0.6734, 0.2875, 0.8247], ["O", 0.6082, 0.4965, 0.1386], ["O", 0.5176, 0.6693, 0.7931], ["O", 0.3336, 0.2631, 0.7412], ["Mg", 0.5942, 0.8822, 0.0724], ["O", 0.086, 0.4912, 0.237], ["Mg", 0.0976, 0.8989, 0.3659], ["O", 0.1179, 0.2477, 0.6158], ["O", 0.7784, 0.4552, 0.9262], ["Ti", 0.9539, 0.6698, 0.767], ["Mg", 0.4767, 0.5795, 0.4414], ["O", 0.329, 0.1228, 0.0678], ["Mg", 0.2065, 0.6266, 0.6778], ["O", 0.8994, 0.8239, 0.7439], ["Ti", 0.1788, 0.3821, 0.1651], ["O", 0.4268, 0.8946, 0.0018], ["O", 0.033, 0.4603, 0.9808], ["O", 0.524, 0.1258, 0.9074], ["O", 0.5403, 0.1679, 0.6125], ["O", 0.994, 0.8498, 0.214], ["O", 0.8794, 0.6304, 0.1411], ["Ti", 0.3297, 0.3977, 0.6252], ["O", 0.4906, 0.7141, 0.1434], ["Ti", 0.4301, 0.9958, 0.8814], ["O", 0.2699, 0.5179, 0.5326], ["O", 0.0967, 0.6987, 0.3641], ["O", 0.0474, 0.6806, 0.6067], ["Mg", 0.1551, 0.5879, 0.966], ["O", 0.4633, 0.9615, 0.469], ["O", 0.1645, 0.7385, 0.0784], ["O", 0.4873, 0.4202, 0.6474], ["O", 0.7237, 0.7899, 0.1678], ["O", 0.6455, 0.1669, 0.3825], ["Mg", 0.8098, 0.5112, 0.5381], ["Ti", 0.5661, 0.0328, 0.3433], ["O", 0.2615, 0.4563, 0.0369], ["Ti", 0.623, 0.6533, 0.199], ["Ti", 0.1893, 0.1082, 0.9972], ["Mg", 0.9564, 0.1762, 0.6522], ["Mg", 0.2201, 0.5712, 0.3689], ["Ti", 0.9729, 0.6949, 0.4698], ["Mg", 0.0384, 0.6715, 0.2058], ["Mg", 0.5998, 0.3207, 0.5261], ["Ti", 0.1961, 0.1595, 0.7254], ["O", 0.8637, 0.0816, 0.2479], ["O", 0.921, 0.2911, 0.7775], ["O", 0.9188, 0.8854, 0.9994], ["O", 0.7927, 0.6855, 0.5089], ["Mg", 0.1966, 0.9139, 0.6588], ["O", 0.1547, 0.2299, 0.8773], ["O", 0.3206, 0.4636, 0.26], ["Mg", 0.4651, 0.5134, 0.8001], ["Mg", 0.3405, 0.8005, 0.1261], ["O", 0.7871, 0.0294, 0.7708], ["O", 0.2878, 0.0619, 0.6129], ["O", 0.7384, 0.3742, 0.6113], ["O", 0.2833, 0.0452, 0.8403], ["Mg", 0.43, 0.459, 0.1028], ["Mg", 0.1473, 0.2228, 0.4428], ["O", 0.1046, 0.974, 0.9354], ["Mg", 0.716, 0.1294, 0.8868], ["Mg", 0.9992, 0.2876, 0.9431], ["O", 0.3552, 0.6831, 0.3736], ["O", 0.8671, 0.5401, 0.709], ["O", 0.9382, 0.5331, 0.4216], ["O", 0.4116, 0.1374, 0.3542], ["Ti", 0.9182, 0.4106, 0.3087], ["O", 0.5142, 0.4052, 0.3982], ["Ti", 0.4631, 0.7772, 0.6998], ["O", 0.8945, 0.6535, 0.9239], ["Mg", 0.8395, 0.9009, 0.2875], ["Mg", 0.2725, 0.0729, 0.2521], ["O", 0.3035, 0.7767, 0.7006], ["Ti", 0.3863, 0.3217, 0.3249], ["Ti", 0.3481, 0.8372, 0.4125], ["O", 0.5179, 0.7274, 0.5483], ["O", 0.5205, 0.9195, 0.7642], ["Mg", 0.823, 0.1868, 0.3957], ["O", 0.2171, 0.8623, 0.4932], ["Mg", 0.6901, 0.0666, 0.6232], ["Mg", 0.8844, 0.9335, 0.5966], ["O", 0.2895, 0.4902, 0.7664], ["Mg", 0.506, 0.1568, 0.0886], ["O", 0.9882, 0.2734, 0.3596], ["Mg", 0.6392, 0.3764, 0.9869], ["O", 0.3294, 0.2753, 0.4994], ["O", 0.1051, 0.6555, 0.8193], ["O", 0.7054, 0.0201, 0.0322], ["O", 0.6923, 0.7945, 0.939], ["Mg", 0.6347, 0.3528, 0.2531], ["O", 0.1331, 0.0238, 0.1398], ["O", 0.2261, 0.2673, 0.2817], ["Mg", 0.2895, 0.3597, 0.8894], ["O", 0.9387, 0.86, 0.4461], ["O", 0.6801, 0.9052, 0.372], ["O", 0.6157, 0.6494, 0.3563], ["O", 0.8824, 0.1625, 0.9837], ["Ti", 0.072, 0.8851, 0.072], ["O", 0.7013, 0.887, 0.6048], ["O", 0.4658, 0.3003, 0.1865], ["Mg", 0.7164, 0.8658, 0.7822], ["O", 0.8776, 0.3887, 0.1513], ["O", 0.0603, 0.0347, 0.7041], ["Mg", 0.9504, 0.9751, 0.8436], ["O", 0.5419, 0.0144, 0.1913], ["O", 0.3036, 0.8961, 0.2686], ["O", 0.1299, 0.0696, 0.3662], ["Ti", 0.4065, 0.119, 0.5259], ["O", 0.8444, 0.103, 0.5449], ["Ti", 0.8195, 0.7624, 0.0255], ["Ti", 0.7982, 0.3878, 0.7646], ["O", 0.4712, 0.3971, 0.9282], ["O", 0.6706, 0.2463, 0.105], ["O", 0.1021, 0.2471, 0.0935], ["O", 0.7717, 0.369, 0.3656]]}, "structure_after_r2scan": {"lattice_angstrom": [[11.331, 0.048, -0.234], [0.048, 11.12, -0.099], [-0.234, -0.099, 11.438]], "sites_fractional": [["Ti", 0.7983, 0.1516, 0.1123], ["Mg", 0.053, 0.1502, 0.2491], ["Ti", 0.8874, 0.5129, 0.0368], ["Mg", 0.5071, 0.2462, 0.782], ["Ti", 0.6702, 0.7972, 0.4704], ["O", 0.6695, 0.2898, 0.8249], ["O", 0.6127, 0.4899, 0.1494], ["O", 0.5281, 0.6397, 0.7955], ["O", 0.3335, 0.2355, 0.7633], ["Mg", 0.5999, 0.9067, 0.0533], ["O", 0.0834, 0.496, 0.2426], ["Mg", 0.1037, 0.8936, 0.3781], ["O", 0.1412, 0.256, 0.6253], ["O", 0.7731, 0.4624, 0.9279], ["Ti", 0.9468, 0.6754, 0.765], ["Mg", 0.4951, 0.5826, 0.4336], ["O", 0.3282, 0.1611, 0.02], ["Mg", 0.1918, 0.6138, 0.6833], ["O", 0.8987, 0.8333, 0.7394], ["Ti", 0.1797, 0.3837, 0.1775], ["O", 0.4289, 0.8854, 0.9926], ["O", 0.0227, 0.461, 0.9781], ["O", 0.5311, 0.1053, 0.9019], ["O", 0.5457, 0.1663, 0.6121], ["O", 0.0011, 0.8698, 0.2212], ["O", 0.8915, 0.6505, 0.1292], ["Ti", 0.291, 0.3717, 0.6434], ["O", 0.438, 0.6512, 0.1239], ["Ti", 0.4297, 0.9783, 0.8673], ["O", 0.2276, 0.4913, 0.5544], ["O", 0.0923, 0.7038, 0.3689], ["O", 0.0454, 0.6934, 0.609], ["Mg", 0.1629, 0.5389, 0.928], ["O", 0.4825, 0.9516, 0.4606], ["O", 0.1616, 0.7565, 0.085], ["O", 0.4539, 0.4028, 0.6723], ["O", 0.6823, 0.7648, 0.1237], ["O", 0.6566, 0.1683, 0.3506], ["Mg", 0.8057, 0.507, 0.5274], ["Ti", 0.5714, 0.035, 0.3252], ["O", 0.2559, 0.4371, 0.0472], ["Ti", 0.5898, 0.6496, 0.1826], ["Ti", 0.1747, 0.1257, 0.0167], ["Mg", 0.9708, 0.2013, 0.65], ["Mg", 0.207, 0.5636, 0.391], ["Ti", 0.9701, 0.7017, 0.4718], ["Mg", 0.0475, 0.6822, 0.2031], ["Mg", 0.5631, 0.3392, 0.5578], ["Ti", 0.198, 0.1356, 0.7365], ["O", 0.8808, 0.1043, 0.2522], ["O", 0.9132, 0.3069, 0.771], ["O", 0.9232, 0.8848, 0.9983], ["O", 0.7898, 0.6897, 0.4882], ["Mg", 0.2335, 0.8967, 0.6556], ["O", 0.142, 0.2198, 0.8744], ["O", 0.3092, 0.4571, 0.278], ["Mg", 0.4408, 0.4996, 0.8169], ["Mg", 0.3363, 0.7941, 0.1123], ["O", 0.7886, 0.0415, 0.7698], ["O", 0.2911, 0.0617, 0.5999], ["O", 0.7167, 0.389, 0.6138], ["O", 0.2796, 0.9945, 0.8037], ["Mg", 0.4248, 0.4656, 0.1106], ["Mg", 0.1622, 0.2198, 0.4536], ["O", 0.0989, 0.9944, 0.9452], ["Mg", 0.7178, 0.1305, 0.8929], ["Mg", 0.9919, 0.2922, 0.9324], ["O", 0.3488, 0.6619, 0.4021], ["O", 0.8617, 0.5469, 0.6996], ["O", 0.9475, 0.5347, 0.4319], ["O", 0.4198, 0.133, 0.3572], ["Ti", 0.9286, 0.4182, 0.3128], ["O", 0.5184, 0.4079, 0.4063], ["Ti", 0.4738, 0.7455, 0.6986], ["O", 0.8749, 0.6591, 0.91], ["Mg", 0.8606, 0.9328, 0.3033], ["Mg", 0.2792, 0.056, 0.2768], ["O", 0.3142, 0.741, 0.6915], ["Ti", 0.3875, 0.3178, 0.3317], ["Ti", 0.3647, 0.8221, 0.4116], ["O", 0.5407, 0.7187, 0.5519], ["O", 0.5157, 0.8991, 0.7526], ["Mg", 0.8284, 0.202, 0.3963], ["O", 0.2394, 0.8617, 0.4889], ["Mg", 0.7068, 0.0896, 0.6205], ["Mg", 0.9048, 0.9535, 0.601], ["O", 0.2647, 0.471, 0.7939], ["Mg", 0.5006, 0.1708, 0.0777], ["O", 0.0044, 0.2839, 0.368], ["Mg", 0.6397, 0.3843, 0.992], ["O", 0.3391, 0.2712, 0.5033], ["O", 0.0967, 0.6533, 0.8216], ["O", 0.7257, 0.0262, 0.0537], ["O", 0.6941, 0.8312, 0.9155], ["Mg", 0.6359, 0.3456, 0.2639], ["O", 0.1585, 0.0288, 0.1503], ["O", 0.2298, 0.2529, 0.2807], ["Mg", 0.303, 0.3178, 0.9171], ["O", 0.945, 0.8726, 0.4521], ["O", 0.6928, 0.9122, 0.349], ["O", 0.5897, 0.685, 0.3375], ["O", 0.8774, 0.1761, 0.9812], ["Ti", 0.0718, 0.8948, 0.0793], ["O", 0.7126, 0.9074, 0.5855], ["O", 0.4631, 0.3022, 0.1963], ["Mg", 0.7204, 0.8782, 0.7583], ["O", 0.8755, 0.3989, 0.1562], ["O", 0.0528, 0.0433, 0.7002], ["Mg", 0.9485, 0.9812, 0.8466], ["O", 0.5287, 0.0225, 0.1752], ["O", 0.3264, 0.8796, 0.2676], ["O", 0.1383, 0.0644, 0.3775], ["Ti", 0.416, 0.1053, 0.5239], ["O", 0.8551, 0.1239, 0.5446], ["Ti", 0.8097, 0.77, 0.0071], ["Ti", 0.7846, 0.3993, 0.765], ["O", 0.4689, 0.387, 0.9452], ["O", 0.6662, 0.2515, 0.1018], ["O", 0.0917, 0.2511, 0.0988], ["O", 0.7825, 0.3797, 0.3701]]}, "run_times": ["r²SCAN and HSE06 on the channel's crystal in our DFT code (8 atoms): 26 s on 16 vCPUs (Intel Xeon).", "melt, quench and vibrations of the glass with PET-MAD, 6 runs (120 atoms): 4,976 to 8,808 s each on 4 vCPUs (AMD EPYC).", "r²SCAN relaxation of the glass in our DFT code, 6 runs (120 atoms): 245 to 860 s each on 16 vCPUs (AMD EPYC, Intel Xeon).", "levels of the glass in our DFT code, once with HSE06 and twice with dielectric-dependent PBE0, 6 runs (120 atoms): 356 to 1,437 s each on 16 vCPUs (AMD EPYC, Intel Xeon).", "melt and quench of the insulator on the channel with PET-MAD, 10 runs (236 atoms): 998 to 1,651 s each on 16 vCPUs (AMD EPYC, Intel Xeon).", "r²SCAN relaxation of the stack in our DFT code, 10 runs (236 atoms): 162 to 454 s each on 16 vCPUs (Intel Xeon)."]}